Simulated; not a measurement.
{"formula": "LaMgSn", "space_group": "P6_3/mmc", "property": "Bader charges", "method": {"name": "r²SCAN, with Bader's analysis of the density", "program": "our DFT code", "known_error": "In our tests on over 100 crystals, our DFT code's and VASP's mean charges of an element differed by 0.01 e in the median, and by about 0.3 e at most, in perchlorates, where our DFT code's match a calculation with all the electrons."}, "notes": ["Sites are numbered by element in the order of the structure's list, and are given only where an element's atoms differ by 0.05 e or more.", "A Bader charge is not an oxidation state: in a salt it's usually smaller, and in an alloy it also counts how the atoms share the space.", "Our own script averages the atoms' charges, and gives any maximum of the density on a bond between two like atoms of a non-metal or metalloid to those atoms.", "Electrons between the atoms, as in an electride, count as an atom's unless the density has a maximum there.", "The values leave out spin–orbit coupling."], "values": {"mean_charges_e": {"La": 1.29, "Mg": 1.03, "Sn": -2.32}, "charges_of_unlike_sites_e": {"La1": 1.44, "La2": 1.14}, "mean_basin_volumes_Å3": {"La": 26.8, "Mg": 11.8, "Sn": 47.7}}, "structure": {"cell": {"a": 4.833, "c": 17.053}, "sites": [["La", "2a", 0, 0, 0], ["La", "2b", 0, 0, 0.25], ["Mg", "4f", "1/3", "2/3", 0.1461], ["Sn", "4f", "1/3", "2/3", 0.6142]], "relaxed_in": "r²SCAN", "starting_structure": "a calculated one from the Alexandria database"}, "ground_state": {"method": "r²SCAN", "program": "our DFT code", "energy_above_hull_meV_per_atom": 19, "magnetic_order": "none"}, "notes_on_the_results": {"notes": ["The remaining notes are on the crystal's structure and ground state.", "The crystal lies 19 meV per atom above another structure of this formula, one built by analogy with a form of PrMgSn, in space group I4/mmm."]}, "run_times": {"this_property": ["Our DFT code, r²SCAN single point with Bader charges (12 atoms, 300 k-points): 32 s on 4 vCPUs (Intel Xeon)."]}}